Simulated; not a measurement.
{"formula": "Y2PdAg", "space_group": "P4/mmm", "property": "optical response and colour of a metal", "method": {"name": "r²SCAN", "program": "dft", "known_error": "In our tests on 21 metals, its reflectance near 633 nm missed the measured one by 4 percentage points in the median, but by 19 to 28 in copper, TiN and AuAl₂, and in an earlier test by 38 in VN."}, "notes": ["The spectrum is that of independent particles, without local fields or spin–orbit coupling. The free electrons' damping isn't calculated, but taken as 0.1 eV. The transitions between bands are smeared by 0.1 eV, and their lifetimes, which would smooth peaks and dips, are left out.", "A reflectance is a flat surface's at normal incidence, and the colour is that of its mirror reflection in daylight. They and ε are means over polarisations. The film is free-standing and has that mean ε, and the sunlight is AM1.5G. The sphere is far smaller than the wavelength, and a value for a range is a mean over photon energy.", "r²SCAN puts the filled d bands of Ag too high, so any transitions from them begin too low, in a true metal by some tenths of an eV.", "The lowest plasmon is taken as the first energy at which ε₁ rises through zero with an ε₂ under 2, or under 5 if that zero is sharp. The strongest peak of energy loss can lie far higher. Over 8 eV ε₁ often grazes zero, so the plasmon can be many eV wide, and another zero could have counted. Its energy hasn't been tested against measurement."], "structure": {"cell": {"a": 3.553, "c": 7.164}, "sites": [["Y", "2g", 0, 0, 0.2388], ["Pd", "1c", 0.5, 0.5, 0], ["Ag", "1d", 0.5, 0.5, 0.5]], "relaxed_in": "r²SCAN", "starting_structure": "a calculated one from the Alexandria database"}, "values": {"unscreened_plasma_energy_of_free_electrons_eV": 5.77, "least_unscreened_plasma_energy_over_polarisations_eV": 5.68, "polarisation_of_plasmon_and_onset": "none, as they are those of the mean ε", "lowest_plasmon_eV": 11.33, "interband_onset_eV": null, "reflectance_percent": {"450 nm": 31, "550 nm": 46, "633 nm": 49, "650 nm": 49}, "permittivity_at_633_nm": {"ε1": -3.2, "ε2": 7.8}, "interband_ε2": {"0.5 eV": 31, "0.75 eV": 17, "1 eV": 13, "1.25 eV": 10, "1.5 eV": 7.0, "2 eV": 7.4, "3 eV": 4.7, "5 eV": 8.4}, "plasmonic_quality_−ε1/ε2_at_633_nm": 0.41, "colour_CIELAB": {"L*": 73, "a*": -1, "b*": 17, "C*": 17}, "sunlight_absorbed_by_an_opaque_piece_percent": 39, "daylight_through_a_10_nm_film_percent": 51, "width_of_hyperbolic_range_eV": 0.0, "absorption_of_a_small_sphere_in_water_um2_per_um3": {"400 to 700 nm": 34, "700 to 1350 nm": 8.5}, "mean_interband_ε2_from_800_to_2500_nm": 14}, "ground_state": {"method": "r²SCAN", "program": "dft", "energy_above_hull_meV_per_atom": 22, "magnetic_order": "none"}, "notes_on_the_results": {"notes": ["The free electrons' plasma energy is 5.77 eV (5.8 across c and 5.7 along c). The mean ε₁ first rises through zero at 2.74 eV, but with an ε₂ of 5.2 that is too damped to count as a plasmon. The lowest zero that is sharp, or has little loss, is the plasmon at 11.33 eV.", "Up to 8 eV, the mean ε₂ of the transitions between bands has local peaks of 7.4 at 2.0 eV and 9.5 at 4.8 eV. It is already over 1 at 0.3 eV, the lowest energy that is looked at, so no onset is given. A clear window, in which it stays under 1 just above the plasmon, is looked for only where the plasmon lies under 5 eV.", "At 633 nm, depending on the polarisation, it reflects 51% across c and 46% along c, a contrast of 5 points.", "Between 0.5 and 5 eV, a small sphere of it in water absorbs with its most prominent peak at 2.64 eV, where its cross-section for each volume is 39 μm² per μm³ and ε is −0.86 + 5.7i for the polarisation that absorbs most. By 5 eV that cross-section has risen further, to 50. The sphere's plasmon needs ε₁ near −3.5 and a small ε₂.", "From 2.70 eV to 2.79 eV, ε₁ is negative for one polarisation and positive for another. But to count as hyperbolic it has to be larger in size than ε₂ in both, and no such range is 0.05 eV wide. Within that stretch it comes nearest at 2.75 eV, where ε is 0.22 + 5.1i across c and −0.23 + 5.3i along c."]}, "run_times": {"this_property": ["r²SCAN single point with independent-particle optics (4 atoms, 648 k-points, 324-point k-mesh for the optics, 74 bands, k·p interpolation between the k-points): 36 s on 4 vCPUs (AMD EPYC)."]}}